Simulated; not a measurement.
{"formula": "Hf2ZrN", "space_group": "Pnna", "property": "plasma frequency and Fermi velocity", "method": {"name": "r²SCAN", "program": "The DFT code and BoltzTraP2 26.3.1", "known_error": "In our tests on 28 metals, its plasma frequencies missed the measured ones by 13% in the median and were mostly too high, most of all in the magnets Fe and FeSn, at 1.7 and 2.6 times the measured."}, "notes": ["BoltzTraP2 interpolated the bands from 2184 irreducible k-points. The sums over the Fermi surface are at 300 K, without spin–orbit coupling. The plasma frequency is Drude's, unscreened. All electrons are taken to have one mean free path λ, which isn't calculated. Correlations that make electrons heavier are left out."], "values": {"plasma_frequency_eV": 1.5, "rms_fermi_velocity_1e5_m_per_s": 2.03, "resistivity_times_mean_free_path_1e-16_ohm_m2": 48.9, "lowest_plasma_frequency_eV": 1.15, "highest_plasma_frequency_eV": 1.99, "resistivity_times_mean_free_path_along_best_axis_1e-16_ohm_m2": 30.8, "resistivity_times_mean_free_path_along_worst_axis_1e-16_ohm_m2": 72.3}, "structure": {"cell": {"a": 5.611, "b": 5.157, "c": 9.801}, "sites": [["Hf", "8e", 0.0766, 0.2465, 0.0786], ["Zr", "4d", 0.5959, 0.25, 0.25], ["N", "4c", 0.25, 0, 0.9209]], "relaxed_in": "r²SCAN", "starting_structure": "a calculated one from the Alexandria database"}, "ground_state": {"method": "r²SCAN", "program": "dft", "energy_above_hull_meV_per_atom": 9, "magnetic_order": "none"}, "notes_on_the_results": {"notes": ["The plasma frequency is 1.99 eV along b, 1.20 along c and 1.15 along a, with a root mean square of 1.50. On their own k-mesh, these sums have 0.37 states per eV and atom at the Fermi level.", "The resistivity times λ is 30.8 × 10⁻¹⁶ Ω m² along b, 66.3 along c and 72.3 along a, with a harmonic mean of 48.9."]}, "run_times": {"this_property": ["r²SCAN single point with band energies, 10 runs (16 atoms, 150 k-points): from 16 s (bands at 60 k-points) to 96 s (bands at 1,092 k-points) on 16 vCPUs (AMD EPYC), summing to 8.3 min.", "BoltzTraP2, band interpolation and Boltzmann transport, 5 runs (16 atoms): from 2 s (14 bands, 135 irreducible k-points) to 27 s (14 bands, 2,184 irreducible k-points) on 4 vCPUs (Intel Xeon), summing to 41 s.", "Together these used 2.3 vCPU-hours."]}}